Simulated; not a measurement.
{"material": "amorphous SiO₂/largely crystalline HfO₂ with an oxide layer of 75% B and 25% Tm", "family": "dipole layers between amorphous silica and largely crystalline hafnia", "design": {"dopant": "Tm", "codopant": "B", "share": 75}, "added_cations_1e14_per_cm2": {"B": 5.44, "Tm": 1.81}, "method": "Learned potentials made this structure. NEP89 quenched the two films, and PET-MAD relaxed them, and then, with every mass set to 25 u, melted the middle of the stack at 5000 K, held it at 3200 K for 4.5 ps, cooled it to 1400 K in 9 ps and then to 100 K, and relaxed it. r²SCAN in our DFT code at 500 eV (PAW, Γ point, dipole correction) then relaxed it for up to 12 steps, towards 0.12 eV/Å. Atoms tagged 0 stayed where the potentials put them, and those tagged 2 moved as one body. The undoped stacks' and crystalline oxides' values were calculated beforehand in our DFT code, with the same PAW files. A threshold shift is the vacuum step of a blank, which is the same stack with a layer of HfO₂, less this stack's. The learned potential is poor for open 4f shells, so it melted Lu in place of Tm, and only the DFT relaxation tells the two apart. There Tm is trivalent, with its 4f electrons held in the core, so their levels are left out of the gap.", "check_against_measurements": "This method missed its check: for six elements, differences between mean shifts were 0.32 V off, where 0.25 was allowed and predicting no change gives 0.44. That supports a large change's direction, and not its size. The other quantities are unchecked. No measured shift was compared for B. No measured shift was compared for Tm.", "limits": "There is no silicon channel, gate metal or fixed charge, and the layer was put at the interface by hand. The potentials have no explicit long-range electrostatics. PET-MAD's energies favour large dipoles more than r²SCAN's do, so it probably exaggerates differences between layers. The slab's free faces can set its gap. The melt's height is fixed by an assumed volume for each oxide, which the added thickness mostly repeats.", "note": "This is one small glass. Its step scatters from glass to glass by 0.6 to 1.2 V, depending on the layer, so only the mean of many is a prediction. A state's shares are as our DFT code divides it among the atoms, and another division would give other shares.", "caution": "Some of these results are doubtful; see the notes after them.", "zero_of_the_shifts": "The blank only adds HfO₂ to HfO₂, which should shift nothing, yet its vacuum step lies 0.26 ± 0.05 V from that of the stack with no layer, for an unknown cause. So the zero of these shifts is unsure by about that much, and those from the blank were mostly more negative than the measured ones. This layer's mean shift is negative from the blank and positive from the stack with no layer, so the calculation doesn't show which way it moves a threshold.", "threshold_shift_of_all_cells_V": {"mean": -0.228, "standard_error": 0.086, "cells": 127, "mean_from_the_stack_with_no_layer": 0.036}, "r2SCAN": {"vacuum_step_hafnia_less_silica_eV": -1.578, "slab_gap_eV": 4.361, "highest_filled_state_shares": {"O": 0.95, "Si": 0.02, "Hf": 0.01, "B": 0.01, "Tm": 0.01}, "lowest_empty_state_shares": {"O": 0.39, "Si": 0.0, "Hf": 0.6, "B": 0.0, "Tm": 0.0}, "threshold_shift_V": -0.049, "largest_force_left_eV_per_angstrom": 1.296, "dopants": {"B": {"effective_coordination_number": 2.92, "oxygen_bond_angstrom": 1.376, "share_of_its_oxygens_on_Si": 0.36, "share_of_its_oxygens_on_Hf": 0.43}, "Tm": {"effective_coordination_number": 5.44, "oxygen_bond_angstrom": 2.203, "share_of_its_oxygens_on_Si": 0.1, "share_of_its_oxygens_on_Hf": 0.6}}, "Si_O_Si_bridges": 44, "oxygens_on_one_Si": 8, "O_O_bonds": 0}, "structure_from_the_learned_potentials": {"cell_angstrom": [10.5, 10.5, 29.0], "elements": "O O O Si O Si Si Si O O O O O O Si O Si Si O O O O O O Si O Si O O Si Si Si O Si O O O Si Si O O O O O O O O Si O O O Si O Si O O O O O O Si O Si O Si O Si O Si O Si O O O O O O O Hf O O O O O O Hf Hf Hf O Hf O Hf O O Hf O O O O O O O O O O Hf O O Hf O O O O Hf O Hf Hf O O O O Hf O Hf O O Hf O O O Hf Hf O O Hf Hf Hf Hf O Hf Hf O O Hf O O B O Tm O B O O O B O O Tm O B B O B O", "tags": "10100011111111100111100011000101010111110011101110101110000000100111000011211211212212221111122212121121122211221111222221211221111121222221222111111111111111111111", "positions_angstrom": [[8.311, 9.864, 12.058], [4.009, 0.845, 5.888], [3.703, 0.092, 15.143], [4.506, 9.771, 6.002], [3.148, 3.468, 6.355], [2.521, 4.906, 6.951], [1.424, 3.661, 10.691], [9.21, 2.961, 9.382], [7.178, 1.781, 12.51], [1.335, 5.126, 9.998], [9.064, 0.905, 16.281], [10.102, 8.41, 10.615], [3.753, 6.178, 10.514], [4.04, 2.459, 15.021], [6.296, 5.745, 12.826], [4.399, 2.02, 8.248], [7.486, 9.611, 6.194], [4.136, 2.087, 9.885], [5.76, 10.194, 12.532], [3.938, 0.658, 10.672], [0.371, 10.071, 12.55], [7.993, 0.663, 6.053], [10.472, 0.589, 6.437], [8.596, 8.468, 5.78], [7.263, 0.23, 12.933], [9.577, 7.873, 13.179], [9.773, 7.464, 6.336], [3.448, 8.718, 5.291], [9.188, 4.302, 8.465], [5.002, 10.012, 11.102], [3.411, 1.947, 6.95], [9.099, 6.515, 13.947], [0.634, 7.739, 5.446], [1.048, 4.937, 13.531], [2.069, 1.305, 7.608], [4.303, 8.56, 11.056], [1.476, 3.979, 12.274], [9.711, 9.036, 12.072], [2.519, 6.079, 9.482], [8.044, 3.083, 10.454], [2.666, 6.396, 6.243], [0.243, 10.16, 8.833], [6.052, 9.928, 9.862], [2.786, 2.913, 10.229], [9.233, 3.696, 16.28], [9.349, 5.873, 6.263], [1.33, 4.112, 14.861], [2.287, 7.483, 14.757], [1.777, 7.554, 9.289], [8.902, 1.745, 8.331], [5.469, 2.702, 10.556], [9.834, 4.478, 6.976], [6.113, 6.692, 11.518], [6.8, 2.938, 11.448], [0.134, 2.82, 10.168], [1.863, 9.152, 7.131], [10.144, 7.732, 7.912], [6.03, 9.548, 5.421], [9.42, 3.087, 6.171], [0.948, 4.583, 7.125], [9.185, 1.55, 6.731], [3.348, 5.159, 8.309], [4.995, 7.196, 10.487], [7.209, 9.273, 7.757], [2.166, 7.961, 6.017], [6.568, 4.273, 12.287], [0.36, 8.474, 9.177], [7.527, 6.306, 13.67], [1.078, 0.036, 7.493], [4.611, 9.432, 7.6], [5.838, 8.989, 8.555], [5.655, 7.423, 8.943], [3.117, 6.119, 18.028], [8.242, 4.618, 19.383], [1.61, 4.339, 23.656], [1.259, 7.756, 15.967], [5.666, 7.767, 20.101], [4.048, 0.83, 23.706], [9.858, 0.756, 18.335], [2.987, 4.346, 19.768], [1.645, 2.592, 21.7], [8.774, 9.098, 16.068], [1.608, 0.839, 23.653], [6.861, 7.834, 23.657], [0.515, 0.865, 20.016], [5.486, 4.333, 22.183], [0.238, 4.336, 22.181], [8.154, 6.082, 23.281], [0.492, 4.226, 19.956], [7.0, 2.764, 19.578], [5.677, 6.15, 18.064], [1.68, 6.102, 19.55], [5.724, 9.418, 18.135], [4.051, 4.332, 23.707], [5.486, 0.831, 22.184], [9.299, 0.835, 23.709], [1.844, 6.382, 13.646], [1.647, 9.584, 21.699], [10.043, 1.551, 13.694], [9.302, 4.334, 23.706], [2.993, 0.739, 19.795], [0.549, 7.812, 20.094], [9.618, 2.587, 21.891], [5.804, 0.999, 19.863], [1.511, 0.58, 14.416], [8.152, 9.582, 23.282], [9.622, 9.587, 21.893], [4.369, 2.582, 21.893], [7.076, 9.328, 19.569], [3.517, 2.533, 18.075], [6.896, 6.085, 21.698], [9.62, 6.084, 21.887], [3.008, 7.806, 19.884], [4.378, 4.437, 18.268], [8.119, 7.72, 18.97], [9.809, 4.15, 18.163], [8.151, 2.584, 23.284], [4.371, 9.581, 21.891], [6.897, 9.578, 21.7], [6.861, 4.336, 23.654], [1.61, 7.833, 23.65], [4.452, 0.628, 18.314], [1.647, 6.081, 21.694], [10.072, 7.739, 16.93], [0.346, 9.52, 18.011], [4.371, 6.082, 21.891], [0.235, 0.838, 22.183], [8.556, 2.405, 18.391], [3.711, 6.955, 15.418], [5.682, 4.362, 20.049], [1.771, 9.471, 19.564], [2.003, 2.542, 19.555], [9.302, 7.832, 23.703], [6.213, 3.453, 14.934], [0.238, 7.833, 22.178], [5.489, 7.831, 22.184], [2.902, 6.081, 23.279], [2.901, 2.584, 23.282], [4.051, 7.831, 23.707], [7.001, 6.158, 19.561], [2.902, 9.58, 23.281], [6.894, 2.582, 21.701], [6.858, 0.833, 23.654], [4.323, 7.781, 18.402], [0.656, 2.465, 17.873], [4.969, 5.798, 13.771], [8.508, 10.303, 15.589], [6.098, 3.205, 17.864], [7.41, 2.475, 16.272], [0.144, 6.032, 18.052], [4.928, 3.507, 15.202], [5.347, 1.076, 16.463], [8.413, 0.196, 19.481], [3.206, 9.494, 17.983], [4.378, 5.835, 14.995], [2.503, 8.921, 14.035], [9.968, 5.294, 13.316], [0.322, 2.468, 15.44], [4.372, 4.693, 15.809], [4.385, 1.222, 15.502], [0.405, 0.569, 13.482], [7.615, 0.147, 14.55], [2.573, 10.19, 14.51], [9.322, 6.586, 15.536]]}, "structure_after_r2SCAN": {"cell_angstrom": [10.5, 10.5, 29.0], "elements": "O O O Si O Si Si Si O O O O O O Si O Si Si O O O O O O Si O Si O O Si Si Si O Si O O O Si Si O O O O O O O O Si O O O Si O Si O O O O O O Si O Si O Si O Si O Si O Si O O O O O O O Hf O O O O O O Hf Hf Hf O Hf O Hf O O Hf O O O O O O O O O O Hf O O Hf O O O O Hf O Hf Hf O O O O Hf O Hf O O Hf O O O Hf Hf O O Hf Hf Hf Hf O Hf Hf O O Hf O O B O Tm O B O O O B O O Tm O B B O B O", "tags": "10100011111111100111100011000101010111110011101110101110000000100111000011211211212212221111122212121121122211221111222221211221111121222221222111111111111111111111", "positions_angstrom": [[8.299, 9.82, 11.826], [4.009, 0.845, 5.888], [3.528, 0.077, 15.332], [4.506, 9.771, 6.002], [3.148, 3.468, 6.355], [2.521, 4.906, 6.951], [1.463, 3.655, 10.664], [9.24, 2.955, 9.374], [7.241, 1.734, 12.52], [1.347, 5.133, 10.004], [9.294, 0.802, 15.682], [10.074, 8.261, 10.529], [3.768, 6.149, 10.514], [4.186, 2.296, 14.476], [6.34, 5.708, 12.659], [4.399, 2.02, 8.248], [7.486, 9.611, 6.194], [4.125, 2.021, 9.865], [5.707, 10.214, 12.456], [3.806, 0.586, 10.613], [0.432, 9.965, 12.278], [7.993, 0.663, 6.053], [10.472, 0.589, 6.437], [8.596, 8.468, 5.78], [7.264, 0.128, 12.767], [9.541, 7.939, 13.15], [9.773, 7.464, 6.336], [3.448, 8.718, 5.291], [9.188, 4.302, 8.465], [4.922, 9.995, 11.047], [3.411, 1.947, 6.95], [9.143, 6.522, 13.859], [0.634, 7.739, 5.446], [1.218, 4.934, 13.504], [2.069, 1.305, 7.608], [4.277, 8.524, 11.043], [1.544, 3.936, 12.249], [9.696, 8.983, 11.925], [2.534, 6.075, 9.479], [8.097, 3.066, 10.476], [2.666, 6.396, 6.243], [0.243, 10.16, 8.833], [6.006, 9.947, 9.845], [2.845, 2.94, 10.215], [9.22, 3.535, 15.855], [9.349, 5.873, 6.263], [1.456, 4.103, 14.834], [2.298, 7.351, 14.794], [1.818, 7.552, 9.255], [8.902, 1.745, 8.331], [5.541, 2.42, 10.527], [9.834, 4.478, 6.976], [6.181, 6.715, 11.41], [6.817, 2.853, 11.404], [0.188, 2.811, 10.111], [1.863, 9.152, 7.131], [10.144, 7.732, 7.912], [6.03, 9.548, 5.421], [9.42, 3.087, 6.171], [0.948, 4.583, 7.125], [9.185, 1.55, 6.731], [3.348, 5.159, 8.309], [4.993, 7.18, 10.456], [7.209, 9.273, 7.757], [2.166, 7.961, 6.017], [6.374, 4.23, 12.073], [0.391, 8.459, 9.145], [7.67, 6.103, 13.395], [1.078, 0.036, 7.493], [4.611, 9.432, 7.6], [5.838, 8.989, 8.555], [5.655, 7.423, 8.943], [3.018, 5.637, 17.532], [8.141, 4.198, 18.957], [1.524, 3.925, 23.102], [1.19, 7.339, 15.914], [5.657, 7.397, 19.544], [3.963, 0.416, 23.152], [9.766, 0.324, 17.784], [2.923, 3.891, 19.273], [1.56, 2.178, 21.145], [8.63, 9.185, 16.383], [1.523, 0.425, 23.098], [6.776, 7.419, 23.102], [0.47, 0.497, 19.469], [5.401, 3.919, 21.628], [0.153, 3.921, 21.626], [8.069, 5.668, 22.726], [0.445, 3.793, 19.48], [6.89, 2.383, 19.022], [5.609, 5.758, 17.519], [1.634, 5.668, 19.028], [5.63, 8.989, 17.493], [3.966, 3.918, 23.152], [5.401, 0.417, 21.629], [9.214, 0.421, 23.154], [2.122, 6.309, 13.562], [1.562, 9.169, 21.144], [10.213, 1.605, 13.175], [9.217, 3.92, 23.152], [3.008, 0.331, 19.217], [0.445, 7.432, 19.47], [9.532, 2.172, 21.336], [5.773, 0.542, 19.19], [1.573, 0.563, 14.074], [8.067, 9.168, 22.728], [9.537, 9.173, 21.338], [4.284, 2.168, 21.339], [6.964, 8.994, 18.969], [3.467, 2.126, 17.482], [6.811, 5.67, 21.143], [9.535, 5.67, 21.333], [2.958, 7.375, 19.3], [4.294, 4.025, 17.764], [8.115, 7.318, 18.433], [9.722, 3.749, 17.777], [8.066, 2.17, 22.729], [4.286, 9.167, 21.336], [6.812, 9.164, 21.145], [6.776, 3.922, 23.099], [1.525, 7.418, 23.096], [4.366, 0.173, 17.625], [1.562, 5.666, 21.14], [9.91, 7.477, 17.021], [0.444, 9.23, 17.542], [4.286, 5.667, 21.336], [0.15, 0.423, 21.629], [8.438, 1.974, 17.852], [3.819, 6.896, 15.433], [5.581, 3.982, 19.522], [1.79, 9.088, 19.05], [1.948, 2.106, 19.015], [9.217, 7.418, 23.148], [6.265, 3.497, 14.556], [0.153, 7.419, 21.624], [5.404, 7.417, 21.629], [2.817, 5.667, 22.724], [2.816, 2.169, 22.727], [3.966, 7.417, 23.152], [6.904, 5.775, 19.02], [2.817, 9.166, 22.726], [6.809, 2.168, 21.146], [6.773, 0.418, 23.099], [4.213, 7.343, 17.73], [0.582, 2.097, 17.393], [5.085, 5.969, 13.661], [8.538, 10.152, 15.407], [6.078, 2.972, 17.324], [7.444, 2.3, 15.735], [0.038, 5.588, 17.675], [4.969, 3.423, 14.727], [5.573, 0.945, 15.944], [8.436, -0.278, 19.061], [3.123, 9.063, 17.428], [4.424, 5.775, 14.809], [2.44, 8.839, 14.138], [10.166, 5.392, 13.323], [0.39, 2.373, 15.062], [4.278, 4.51, 15.366], [4.473, 1.147, 15.168], [0.504, 0.557, 13.087], [7.634, -0.195, 14.334], [2.501, 10.13, 14.488], [9.07, 6.673, 15.454]]}, "notes_on_the_results": {"known_limit": "Where our DFT code holds a lanthanide's 4f shell in the core, it uses pslibrary's PAW files with an added f projector. That projector was set by agreement with VASP, so a repeat in VASP isn't wholly independent. "}, "run_times": ["melt and quench of 2 cells with the learned potential PET-MAD, 64 runs (164 atoms): 2,099 to 4,952 s each on 4 vCPUs (AMD EPYC, Intel Xeon).", "r²SCAN relaxation in our DFT code, 128 runs (164 atoms): 104 to 811 s each on 16 vCPUs (AMD EPYC, Intel Xeon).", "HSE06 single point in our DFT code, 4 runs (164 atoms): 453 to 1,046 s each on 16 vCPUs (AMD EPYC, Intel Xeon)."]}